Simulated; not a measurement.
{"material": "amorphous SiO₂/largely crystalline HfO₂ with an oxide layer of 75% Dy and 25% Rb", "family": "dipole layers between amorphous silica and largely crystalline hafnia", "design": {"dopant": "Rb", "codopant": "Dy", "share": 75}, "added_cations_1e14_per_cm2": {"Dy": 5.44, "Rb": 1.81}, "method": "Learned potentials made this structure. NEP89 quenched the two films, and PET-MAD relaxed them, and then, with every mass set to 25 u, melted the middle of the stack at 5000 K, held it at 3200 K for 4.5 ps, cooled it to 1400 K in 9 ps and then to 100 K, and relaxed it. r²SCAN in our DFT code at 500 eV (PAW, Γ point, dipole correction) then relaxed it for up to 12 steps, towards 0.12 eV/Å. Atoms tagged 0 stayed where the potentials put them, and those tagged 2 moved as one body. The undoped stacks' and crystalline oxides' values were calculated beforehand in our DFT code, with the same PAW files. A threshold shift is the vacuum step of a blank, which is the same stack with a layer of HfO₂, less this stack's. The learned potential is poor for open 4f shells, so it melted Y in place of Dy, and only the DFT relaxation tells the two apart. There Dy is trivalent, with its 4f electrons held in the core, so their levels are left out of the gap.", "check_against_measurements": "This method missed its check: for six elements, differences between mean shifts were 0.32 V off, where 0.25 was allowed and predicting no change gives 0.44. That supports a large change's direction, and not its size. The other quantities are unchecked. Measured with Dy alone, in other stacks: about −0.25 V from a 1 nm cap, of which an unknown share reached the interface (Van Elshocht et al., Journal of Vacuum Science and Technology B 27, 209, 2009). No measured shift was compared for Rb.", "limits": "There is no silicon channel, gate metal or fixed charge, and the layer was put at the interface by hand. The potentials have no explicit long-range electrostatics. PET-MAD's energies favour large dipoles more than r²SCAN's do, so it probably exaggerates differences between layers. The slab's free faces can set its gap. The melt's height is fixed by an assumed volume for each oxide, which the added thickness mostly repeats.", "note": "This is one small glass. Its step scatters from glass to glass by 0.6 to 1.2 V, depending on the layer, so only the mean of many is a prediction. A state's shares are as our DFT code divides it among the atoms, and another division would give other shares.", "caution": "Some of these results are doubtful; see the notes after them.", "zero_of_the_shifts": "The blank only adds HfO₂ to HfO₂, which should shift nothing, yet its vacuum step lies 0.26 ± 0.05 V from that of the stack with no layer, for an unknown cause. So the zero of these shifts is unsure by about that much, and those from the blank were mostly more negative than the measured ones.", "threshold_shift_of_all_cells_V": {"mean": -0.789, "standard_error": 0.092, "cells": 127, "mean_from_the_stack_with_no_layer": -0.521}, "r2SCAN": {"vacuum_step_hafnia_less_silica_eV": -0.253, "slab_gap_eV": 3.692, "highest_filled_state_shares": {"O": 0.95, "Si": 0.0, "Hf": 0.05, "Dy": 0.0, "Rb": 0.0}, "lowest_empty_state_shares": {"O": 0.66, "Si": 0.24, "Hf": 0.02, "Dy": 0.03, "Rb": 0.05}, "threshold_shift_V": -1.34, "largest_force_left_eV_per_angstrom": 0.115, "dopants": {"Dy": {"effective_coordination_number": 5.44, "oxygen_bond_angstrom": 2.28, "share_of_its_oxygens_on_Si": 0.3, "share_of_its_oxygens_on_Hf": 0.74}, "Rb": {"effective_coordination_number": 6.91, "oxygen_bond_angstrom": 3.195, "share_of_its_oxygens_on_Si": 0.71, "share_of_its_oxygens_on_Hf": 0.35}}, "Si_O_Si_bridges": 43, "oxygens_on_one_Si": 10, "O_O_bonds": 0}, "structure_from_the_learned_potentials": {"cell_angstrom": [10.5, 10.5, 29.0], "elements": "O O O Si O Si O Si O O O Si Si O Si O Si O O Si O O O Si Si O O O Si Si O Si O Si O Si O Si O Si O O Si O Si O O O O Si O O O O O O O O O O Si O Si O Si O O O O O Si O O O O O Hf O Hf Hf Hf Hf O O O O Hf O O Hf O O Hf O O Hf O O Hf O O O Hf O O O O Hf O Hf Hf O O O Hf O Hf O Hf O Hf O O Hf O O O O O O O O O O Hf Hf O Hf O Hf O O Hf O O Dy O Dy Dy Dy Rb O O O Dy O O O Rb O O Dy", "tags": "000101100101110000010110110111000110101010011011010010101100001101010001111121112211212122222212221121112121221222111212111222212112112122122112111111111111111111", "positions_angstrom": [[5.747, 2.725, 7.589], [1.735, 3.892, 5.62], [0.318, 4.396, 7.767], [6.302, 3.002, 9.094], [6.294, 5.914, 7.449], [6.047, 5.249, 10.985], [1.613, 3.969, 10.221], [0.259, 4.372, 6.139], [9.318, 0.576, 5.358], [9.684, 6.468, 14.119], [5.131, 6.697, 5.353], [10.398, 8.024, 11.606], [0.664, 4.85, 9.284], [2.768, 2.82, 13.133], [8.843, 1.992, 6.019], [10.344, 5.91, 5.736], [7.461, 5.685, 8.551], [9.013, 8.357, 5.998], [1.593, 8.544, 7.722], [6.413, 0.084, 10.574], [6.5, 4.325, 5.398], [5.517, 9.354, 9.941], [10.008, 9.543, 12.06], [5.953, 2.95, 6.0], [1.657, 7.841, 9.168], [10.149, 9.322, 15.736], [3.918, 0.04, 8.585], [9.701, 5.06, 10.014], [0.796, 6.497, 13.96], [4.277, 8.976, 8.952], [9.634, 3.344, 5.529], [9.035, 6.769, 6.2], [1.346, 0.962, 8.391], [0.98, 8.518, 16.25], [7.006, 1.936, 14.41], [6.416, 5.857, 5.819], [0.491, 8.363, 10.138], [2.049, 9.017, 6.24], [6.468, 1.501, 9.735], [10.226, 0.905, 8.422], [6.733, 6.294, 9.885], [4.352, 7.884, 7.692], [3.193, 3.701, 6.348], [1.521, 6.254, 9.105], [9.056, 5.307, 11.495], [0.735, 9.336, 5.382], [3.064, 8.355, 9.857], [7.444, 4.936, 11.837], [9.304, 1.963, 7.588], [7.246, 0.673, 13.388], [8.743, 6.346, 7.773], [9.842, 10.011, 7.695], [1.07, 7.468, 12.616], [4.4, 3.028, 5.435], [7.896, 9.934, 10.517], [3.531, 5.275, 6.829], [5.442, 3.878, 10.198], [4.787, 5.674, 11.864], [7.236, 1.981, 5.684], [2.794, 10.474, 6.347], [9.833, 9.723, 6.095], [7.792, 6.409, 5.245], [9.132, 0.169, 11.252], [8.567, 1.121, 12.436], [3.943, 6.858, 6.455], [9.946, 0.926, 10.05], [7.516, 4.09, 8.868], [9.182, 6.97, 11.572], [2.828, 7.73, 5.642], [3.059, 2.506, 7.47], [2.815, 0.906, 7.7], [6.082, 0.412, 12.156], [1.964, 0.317, 20.246], [1.397, 1.335, 15.463], [1.072, 0.468, 17.954], [6.708, 2.813, 19.378], [0.527, 5.639, 23.325], [5.183, 4.202, 17.155], [6.295, 5.848, 17.016], [0.584, 1.867, 19.597], [2.278, 8.303, 22.22], [7.526, 5.639, 23.325], [5.982, 0.156, 19.77], [9.223, 2.753, 20.159], [7.528, 6.892, 21.741], [3.755, 9.538, 18.503], [9.276, 8.302, 22.223], [3.907, 1.734, 18.467], [7.525, 4.168, 21.937], [5.774, 3.052, 22.227], [0.526, 9.418, 21.937], [9.275, 4.491, 23.752], [7.528, 0.387, 23.331], [7.524, 1.641, 21.749], [6.97, 6.15, 15.154], [0.527, 0.386, 23.331], [5.781, 9.74, 23.752], [2.276, 4.489, 23.754], [3.451, 3.778, 18.241], [2.134, 3.123, 19.854], [7.529, 9.42, 21.934], [5.624, 8.115, 20.057], [8.219, 3.94, 18.76], [9.535, 6.249, 16.612], [5.771, 1.684, 23.703], [9.526, 8.221, 19.998], [2.275, 6.932, 23.692], [0.129, 4.634, 17.069], [5.776, 6.934, 23.695], [4.025, 5.639, 23.323], [2.061, 3.126, 14.926], [4.023, 4.166, 21.935], [9.274, 9.738, 23.755], [9.278, 1.682, 23.703], [3.066, 0.544, 16.798], [9.649, 0.272, 19.65], [9.062, 7.032, 18.468], [2.274, 1.679, 23.706], [0.699, 9.334, 19.497], [5.774, 4.494, 23.749], [3.947, 0.396, 19.952], [3.813, 5.366, 19.262], [2.363, 9.313, 16.074], [2.274, 3.049, 22.23], [0.526, 6.891, 21.74], [4.027, 6.892, 21.739], [2.279, 9.737, 23.75], [3.639, 2.416, 16.007], [9.279, 6.932, 23.697], [10.169, 2.793, 17.881], [2.235, 8.12, 20.131], [0.526, 1.639, 21.748], [2.089, 4.405, 16.873], [7.854, 3.877, 16.766], [9.274, 3.051, 22.228], [3.975, 7.308, 19.448], [4.023, 1.64, 21.748], [5.779, 8.303, 22.22], [9.904, 5.216, 18.924], [4.029, 0.386, 23.33], [4.031, 9.419, 21.936], [7.388, 5.793, 18.736], [7.737, 1.07, 19.685], [0.526, 4.166, 21.938], [1.815, 5.239, 13.78], [8.386, 7.992, 15.156], [5.026, 0.127, 16.393], [6.059, 2.121, 16.463], [5.97, 9.31, 17.927], [9.979, 1.015, 16.492], [2.22, 0.51, 11.64], [10.419, 3.645, 15.309], [1.327, 7.2, 15.333], [7.508, 9.784, 14.175], [2.844, 4.52, 11.902], [4.942, 7.241, 17.484], [9.75, 4.41, 12.598], [7.692, 0.841, 17.606], [4.159, 7.7, 14.515], [7.676, 8.03, 17.275], [0.576, 8.116, 17.812], [8.53, 4.514, 14.436]]}, "structure_after_r2SCAN": {"cell_angstrom": [10.5, 10.5, 29.0], "elements": "O O O Si O Si O Si O O O Si Si O Si O Si O O Si O O O Si Si O O O Si Si O Si O Si O Si O Si O Si O O Si O Si O O O O Si O O O O O O O O O O Si O Si O Si O O O O O Si O O O O O Hf O Hf Hf Hf Hf O O O O Hf O O Hf O O Hf O O Hf O O Hf O O O Hf O O O O Hf O Hf Hf O O O Hf O Hf O Hf O Hf O O Hf O O O O O O O O O O Hf Hf O Hf O Hf O O Hf O O Dy O Dy Dy Dy Rb O O O Dy O O O Rb O O Dy", "tags": "000101100101110000010110110111000110101010011011010010101100001101010001111121112211212122222212221121112121221222111212111222212112112122122112111111111111111111", "positions_angstrom": [[5.747, 2.725, 7.589], [1.735, 3.892, 5.62], [0.318, 4.396, 7.767], [6.276, 3.037, 9.105], [6.294, 5.914, 7.449], [6.141, 5.322, 10.978], [1.699, 3.905, 10.118], [0.259, 4.372, 6.139], [9.318, 0.576, 5.358], [9.952, 6.655, 13.872], [5.131, 6.697, 5.353], [10.404, 8.036, 11.456], [0.712, 4.818, 9.271], [3.089, 3.043, 12.898], [8.843, 1.992, 6.019], [10.344, 5.91, 5.736], [7.461, 5.685, 8.551], [9.013, 8.357, 5.998], [1.593, 8.544, 7.722], [6.388, 0.119, 10.578], [6.5, 4.325, 5.398], [5.487, 9.374, 9.973], [9.949, 9.502, 12.007], [5.953, 2.95, 6.0], [1.646, 7.852, 9.165], [10.479, 9.592, 15.394], [3.918, 0.04, 8.585], [9.739, 5.002, 9.944], [1.051, 6.667, 13.699], [4.266, 8.978, 8.968], [9.634, 3.344, 5.529], [9.035, 6.769, 6.2], [1.346, 0.962, 8.391], [1.319, 8.792, 15.891], [7.162, 2.088, 14.297], [6.416, 5.857, 5.819], [0.404, 8.444, 9.974], [2.049, 9.017, 6.24], [6.405, 1.544, 9.743], [10.226, 0.905, 8.422], [6.791, 6.355, 9.861], [4.352, 7.884, 7.692], [3.193, 3.701, 6.348], [1.541, 6.256, 9.162], [9.137, 5.293, 11.422], [0.735, 9.336, 5.382], [3.049, 8.352, 9.856], [7.535, 4.92, 11.759], [9.304, 1.963, 7.588], [7.302, 0.791, 13.342], [8.743, 6.346, 7.773], [9.842, 10.011, 7.695], [1.225, 7.521, 12.275], [4.4, 3.028, 5.435], [7.868, 9.976, 10.448], [3.531, 5.275, 6.829], [5.434, 3.977, 10.182], [4.924, 5.853, 11.833], [7.236, 1.981, 5.684], [2.794, 10.474, 6.347], [9.833, 9.723, 6.095], [7.792, 6.409, 5.245], [9.115, 0.162, 11.204], [8.607, 1.167, 12.347], [3.943, 6.858, 6.455], [9.955, 0.927, 10.032], [7.516, 4.09, 8.868], [9.212, 6.96, 11.418], [2.828, 7.73, 5.642], [3.059, 2.506, 7.47], [2.815, 0.906, 7.7], [6.102, 0.477, 12.151], [2.344, 0.601, 19.88], [1.713, 1.559, 15.081], [1.428, 0.744, 17.604], [7.069, 3.012, 18.962], [0.91, 5.938, 22.967], [5.533, 4.483, 16.829], [6.595, 6.147, 16.771], [0.953, 2.13, 19.273], [2.661, 8.602, 21.863], [7.908, 5.938, 22.967], [6.36, 0.39, 19.441], [9.583, 3.008, 19.829], [7.91, 7.191, 21.384], [4.096, 9.847, 18.147], [9.659, 8.602, 21.866], [4.392, 2.029, 18.175], [7.907, 4.467, 21.58], [6.156, 3.351, 21.87], [0.908, 9.717, 21.58], [9.657, 4.79, 23.395], [7.91, 0.686, 22.973], [7.907, 1.94, 21.392], [7.281, 6.404, 14.918], [0.909, 0.685, 22.974], [6.163, 10.039, 23.395], [2.659, 4.788, 23.397], [3.802, 4.036, 17.888], [2.497, 3.403, 19.467], [7.912, 9.719, 21.576], [5.981, 8.396, 19.681], [8.58, 4.188, 18.468], [9.838, 6.441, 16.326], [6.154, 1.983, 23.346], [9.896, 8.508, 19.65], [2.657, 7.231, 23.335], [0.511, 4.9, 16.826], [6.159, 7.233, 23.337], [4.408, 5.938, 22.966], [2.353, 3.378, 14.687], [4.405, 4.465, 21.577], [9.657, 10.037, 23.398], [9.66, 1.981, 23.346], [3.412, 0.773, 16.508], [10.044, 0.54, 19.331], [9.397, 7.266, 18.194], [2.656, 1.978, 23.348], [1.078, 9.597, 19.134], [6.156, 4.792, 23.392], [4.333, 0.668, 19.633], [4.207, 5.636, 18.886], [2.703, 9.578, 15.701], [2.657, 3.348, 21.872], [0.908, 7.19, 21.382], [4.409, 7.191, 21.382], [2.661, 10.036, 23.393], [3.886, 2.72, 15.838], [9.661, 7.231, 23.339], [10.521, 3.054, 17.592], [2.609, 8.411, 19.773], [0.908, 1.938, 21.39], [2.443, 4.74, 16.549], [8.176, 4.06, 16.501], [9.657, 3.35, 21.871], [4.334, 7.58, 19.1], [4.406, 1.939, 21.39], [6.162, 8.602, 21.863], [10.276, 5.485, 18.657], [4.411, 0.685, 22.973], [4.413, 9.718, 21.579], [7.729, 6.019, 18.46], [8.124, 1.28, 19.368], [0.909, 4.465, 21.58], [2.019, 5.379, 13.539], [8.707, 8.211, 14.922], [5.34, 0.404, 16.068], [6.378, 2.384, 16.383], [6.329, 9.592, 17.576], [10.318, 1.31, 16.168], [2.073, 0.878, 11.631], [10.732, 3.846, 15.12], [1.647, 7.466, 14.976], [7.561, 9.883, 14.083], [3.021, 4.7, 11.671], [5.268, 7.56, 17.138], [9.892, 4.445, 12.507], [8.063, 1.01, 17.307], [4.693, 8.192, 14.07], [8.008, 8.234, 17.007], [0.928, 8.376, 17.448], [8.788, 4.744, 14.388]]}, "notes_on_the_results": {"known_limit": "Where our DFT code holds a lanthanide's 4f shell in the core, it uses pslibrary's PAW files with an added f projector. That projector was set by agreement with VASP, so a repeat in VASP isn't wholly independent. "}, "run_times": ["melt and quench of 2 cells with the learned potential PET-MAD, 64 runs (162 atoms): 2,013 to 7,165 s each on 4 vCPUs (AMD EPYC, Intel Xeon).", "r²SCAN relaxation in our DFT code, 127 runs (162 atoms): 134 to 1,082 s each on 16 vCPUs (AMD EPYC, Intel Xeon).", "HSE06 single point in our DFT code, 4 runs (162 atoms): 441 to 840 s each on 16 vCPUs (AMD EPYC, Intel Xeon)."]}